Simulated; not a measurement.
{"formula": "La6CoRh", "space_group": "R-3", "property": "optical response and colour of a metal", "method": {"name": "r²SCAN", "program": "dft", "known_error": "In our tests on 21 metals, its reflectance near 633 nm missed the measured one by 4 percentage points in the median, but by 19 to 28 in copper, TiN and AuAl₂, and in an earlier test by 38 in VN."}, "notes": ["The spectrum is that of independent particles, without local fields or spin–orbit coupling. The free electrons' damping isn't calculated, but taken as 0.1 eV. The transitions between bands are smeared by 0.1 eV, and their lifetimes, which would smooth peaks and dips, are left out.", "A reflectance is a flat surface's at normal incidence, and the colour is that of its mirror reflection in daylight. They and ε are means over polarisations. The film is free-standing and has that mean ε, and the sunlight is AM1.5G. The sphere is far smaller than the wavelength, and a value for a range is a mean over photon energy.", "r²SCAN misplaces the f levels of La, so the transitions from or to them are unreliable.", "The lowest plasmon is taken as the first energy at which ε₁ rises through zero with an ε₂ under 2, or under 5 if that zero is sharp. The strongest peak of energy loss can lie far higher. Over 8 eV ε₁ often grazes zero, so the plasmon can be many eV wide, and another zero could have counted. Its energy hasn't been tested against measurement.", "The remaining notes are on the crystal's structure and ground state.", "r²SCAN puts the magnetic metals Cr, Fe and Co too low in energy beside many of their compounds, so one that has been made can seem unstable, most of all where that element is among its competing phases."], "values": {"unscreened_plasma_energy_of_free_electrons_eV": 2.49, "polarisation_of_plasmon_and_onset": "none, as they are those of the mean ε", "lowest_plasmon_eV": 9.85, "interband_onset_eV": null, "reflectance_percent": {"450 nm": 57, "550 nm": 58, "633 nm": 60, "650 nm": 61}, "permittivity_at_633_nm": {"ε1": -6.0, "ε2": 19}, "interband_ε2": {"0.5 eV": 64, "0.75 eV": 48, "1 eV": 43, "1.25 eV": 34, "1.5 eV": 27, "2 eV": 19, "3 eV": 10, "5 eV": 4.2}, "plasmonic_quality_−ε1/ε2_at_633_nm": 0.31, "colour_CIELAB": {"L*": 81, "a*": 1, "b*": 2, "C*": 2}, "sunlight_absorbed_by_an_opaque_piece_percent": 39, "daylight_through_a_10_nm_film_percent": 25, "width_of_hyperbolic_range_eV": 0.0, "absorption_of_a_small_sphere_in_water_um2_per_um3": {"400 to 700 nm": 18, "700 to 1350 nm": 4.7}, "mean_interband_ε2_from_800_to_2500_nm": 42}, "structure": {"cell": {"a": 6.876, "c": 19.881}, "sites": [["La", "18f", 0.0003, 0.3269, 0.9185], ["Co", "3a", 0, 0, 0], ["Rh", "3b", 0, 0, 0.5]], "relaxed_in": "r²SCAN", "starting_structure": "a calculated one from the Alexandria database"}, "ground_state": {"method": "r²SCAN", "program": "dft", "energy_above_hull_meV_per_atom": 75, "magnetic_order": "none"}, "notes_on_the_results": {"notes": ["The free electrons' plasma energy is 2.49 eV (2.4 across c and 2.6 along c). The mean ε₁ first rises through zero at 0.82 eV, but with an ε₂ of 46 that is too damped to count as a plasmon. The lowest zero that is sharp, or has little loss, is the plasmon at 9.85 eV.", "The mean ε₂ of the transitions between bands is already over 1 at 0.3 eV, the lowest energy that is looked at, so no onset is given. A clear window, in which it stays under 1 just above the plasmon, is looked for only where the plasmon lies under 5 eV.", "The absorption of a small sphere of it in water has no strong, clear peak between 0.5 and 5 eV, but rises to 125 μm² per μm³ by 5 eV. The sphere's plasmon needs ε₁ near −3.5 and a small ε₂.", "From 0.75 eV to 1.16 eV, ε₁ is negative for one polarisation and positive for another, and that is the widest of several such stretches. But to count as hyperbolic it has to be larger in size than ε₂ in both, and no such range is 0.05 eV wide. Within that stretch it comes nearest at 1.08 eV, where ε is −6.1 + 42i across c and 6.8 + 45i along c."]}, "run_times": {"this_property": ["r²SCAN single point with independent-particle optics (8 atoms, 245 k-points, 206 bands, k·p interpolation between the k-points): 6.3 min on 4 vCPUs (Intel Xeon)."]}}